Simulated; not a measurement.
{"formula": "RhPd12Cu3", "space_group": "P4/mmm", "property": "Bader charges", "method": {"name": "r²SCAN, with Bader's analysis of the density", "program": "our DFT code", "known_error": "In our tests on over 100 crystals, our DFT code's and VASP's mean charges of an element differed by 0.01 e in the median, and by about 0.3 e at most, in perchlorates, where our DFT code's match a calculation with all the electrons."}, "notes": ["Sites are numbered by element in the order of the structure's list, and are given only where an element's atoms differ by 0.05 e or more.", "A Bader charge is not an oxidation state: in a salt it's usually smaller, and in an alloy it also counts how the atoms share the space.", "Our own script averages the atoms' charges, and gives any maximum of the density on a bond between two like atoms of a non-metal or metalloid to those atoms.", "Electrons between the atoms, as in an electride, count as an atom's unless the density has a maximum there.", "The remaining notes are on the crystal's structure and ground state.", "r²SCAN can give a metal moments that are too large, or that the real one lacks, and can choose the wrong order."], "caution": "The crystal's structure or ground state is in some doubt; see the notes after the results.", "values": {"mean_charges_e": {"Rh": 0.14, "Pd": -0.09, "Cu": 0.3}, "charges_of_unlike_sites_e": {"Pd1": -0.04, "Pd2": -0.11, "Pd3": -0.1, "Pd4": -0.07, "Pd5": -0.11}, "mean_basin_volumes_Å3": {"Rh": 14.7, "Pd": 15.0, "Cu": 11.2}}, "structure": {"cell": {"a": 3.857, "c": 15.38}, "sites": [["Rh", "1a", 0, 0, 0], ["Pd", "1c", 0.5, 0.5, 0], ["Pd", "1d", 0.5, 0.5, 0.5], ["Pd", "2h", 0.5, 0.5, 0.2522], ["Pd", "4i", 0, 0.5, 0.1278], ["Pd", "4i", 0, 0.5, 0.3762], ["Cu", "1b", 0, 0, 0.5], ["Cu", "2g", 0, 0, 0.2527]], "relaxed_in": "r²SCAN", "starting_structure": "a calculated one from the Alexandria database"}, "ground_state": {"method": "r²SCAN", "program": "our DFT code", "energy_above_hull_meV_per_atom": 21, "magnetic_order": "ferromagnetic", "kind_of_order_is_decided_in_this_method": false}, "notes_on_the_results": {"notes": ["The remaining notes are on the crystal's structure and ground state.", "The magnetic order is undecided, since the lowest states are too close to rank with confidence.", "The ground state leaves out spin–orbit coupling, which is strong on Rh, and can change or remove the moments, and with them the order and any gap."]}, "run_times": {"this_property": ["Our DFT code, r²SCAN single point with Bader charges (16 atoms, 1,152 k-points, spin-polarised): 74 s on 16 vCPUs (AMD EPYC)."]}}